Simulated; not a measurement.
{"formula": "CuIrF6", "space_group": "P-1", "property": "lattice thermal conductivity", "of": {"temperature_K": 300}, "method": {"name": "the phonons' Boltzmann equation with three-phonon, four-phonon and isotope scattering but none by spins, and wave-like tunnelling between branches, on forces from r²SCAN", "program": "The DFT code, phono3py 4.13 and FourPhonon 1.3, with our own scripts for the force constants", "known_error": "In our test of r²SCAN near 300 K on 44 crystals that are bonded in three dimensions, it lay typically 13% above single crystals' measured values and 50% above polycrystals', and one in ten was off by a factor of 2. None of those was a metal or a magnet, or held hydrogen."}, "notes": ["The crystal is taken as perfectly ordered, and any mixing of its elements on one kind of site, as in a solid solution, would usually lower the conductivity, and greatly if their masses differ widely.", "The conductivity is a mean over directions, for the perfect lattice as it is at 0 K, whether or not that survives to this temperature.", "The force constants were fitted to the forces in 46 randomly displaced supercells, without the long-range forces of Born charges, for which the crystal's gap in r²SCAN is too narrow.", "The forces are those of the ferromagnetic state that was calculated, at 0 K. Heat that the spins carry is left out, and so is their scattering of phonons. That scattering would lower the lattice's part, above all where the spins are disordered. In our test at 300 K, MnF₂, MnO and MnTe, and NiO and Fe₂O₃ with a U, came out at 0.7 to 1.4 times their measured conductivities, but Cr₂O₃ at 3.4 times.", "The strongest bonds set the cubic forces' share, which says little of a loosely held atom.", "The carriers' medians are weighted by the heat that each mode carries, and that of the free path needn't be the product of the other two. These medians follow whichever modes still carry the heat, so more scattering can raise them.", "The carriers' speed along a direction is only its part that way, and the figures that name no direction are of the mean.", "Branches are counted from the lowest at each wavevector.", "The phonons' mesh has 1,331 wavevectors, and a listed mode's share of the heat is that of all its equivalent wavevectors together. The modes nearest Γ also stand for the longer waves that the mesh misses, so their shares, and those of the lowest frequencies, depend on the mesh.", "Tunnelling between branches is in the conductivity, and is left out of the shares of the heat and of the medians.", "An element's sites are numbered in the order in which the structure lists them.", "The heat capacity and the diffusivity too are the vibrations' alone.", "Wavevectors q are in the reciprocal axes of the conventional cell.", "The values leave out spin–orbit coupling.", "The remaining notes are on the crystal's structure and ground state.", "The magnetic orders were compared without spin–orbit coupling, which is strong on Ir, and can change which is lowest.", "r²SCAN can choose the wrong magnetic order, or give one to a crystal that really has none."], "caution": "The crystal's structure or ground state is in some doubt; see the notes after the results.", "values": {"conductivity_W_per_m_K": 5.3, "conductivity_by_axis_W_per_m_K": {"a": 5.9, "b": 3.1, "c": 7.3}, "principal_conductivities_W_per_m_K": [2.5, 4.3, 9.0], "isotopically_pure_conductivity_W_per_m_K": 5.3, "conductivity_in_100_nm_grains_W_per_m_K": 4.1, "conductivity_by_axis_within_one_100_nm_grain_W_per_m_K": {"a": 4.5, "b": 2.6, "c": 5.5}, "frequency_below_which_heat_is_carried_in_100_nm_grains_cm-1": {"50%": 66, "90%": 195}, "percent_of_heat_by_the_lowest_three_branches_in_100_nm_grains": 79, "lattice_thermal_diffusivity_mm2_per_s": 1.9, "isochoric_heat_capacity_MJ_per_m3_K": 2.82, "heat_carriers": {"median_free_path_nm": 20, "median_speed_km_per_s": 2.5, "median_lifetime_ps": 7.6, "percent_of_heat_capacity_that_carries_half_the_heat": 1.9}, "heat_carriers_along_the_best_direction": {"median_speed_km_per_s": 2.7, "median_lifetime_ps": 8.4, "percent_of_heat_capacity_that_carries_half_the_heat": 0.85}, "heat_carriers_along_the_worst_direction": {"median_speed_km_per_s": 1.2, "median_lifetime_ps": 6.6, "percent_of_heat_capacity_that_carries_half_the_heat": 1.4}, "frequency_below_which_heat_is_carried_cm-1": {"50%": 59, "90%": 170}, "percent_of_heat_by_frequency_cm-1": {"0 to 50": 42, "50 to 100": 39, "100 to 150": 8, "150 to 200": 4, "200 to 250": 2, "250 to 300": 1, "over 300": 4}, "percent_of_heat_by_branch": {"1": 21, "2": 30, "3": 33, "4": 2, "5": 1, "6": 1, "7 to 24": 12}, "modes_that_carry_the_most_heat": [{"branch": 3, "at": "q = (0, 0, 1/11)", "equivalent_wavevectors": 2, "frequency_cm-1": 26, "speed_km_per_s": 4.2, "lifetime_ps": 54, "percent_of_heat": 2.1}, {"branch": 3, "at": "q = (0, 1/11, 1/11)", "equivalent_wavevectors": 2, "frequency_cm-1": 22, "speed_km_per_s": 4.3, "lifetime_ps": 45, "percent_of_heat": 2.0}, {"branch": 3, "at": "q = (1/11, 1/11, 0)", "equivalent_wavevectors": 2, "frequency_cm-1": 24, "speed_km_per_s": 3.9, "lifetime_ps": 48, "percent_of_heat": 1.7}, {"branch": 3, "at": "q = (1/11, 0, 0)", "equivalent_wavevectors": 2, "frequency_cm-1": 23, "speed_km_per_s": 3.4, "lifetime_ps": 45, "percent_of_heat": 1.2}, {"branch": 3, "at": "q = (1/11, 0, −1/11)", "equivalent_wavevectors": 2, "frequency_cm-1": 41, "speed_km_per_s": 4.9, "lifetime_ps": 19, "percent_of_heat": 1.0}, {"branch": 2, "at": "q = (1/11, 2/11, 2/11)", "equivalent_wavevectors": 2, "frequency_cm-1": 29, "speed_km_per_s": 3.8, "lifetime_ps": 34, "percent_of_heat": 0.8}, {"branch": 2, "at": "q = (1/11, 0, −1/11)", "equivalent_wavevectors": 2, "frequency_cm-1": 15, "speed_km_per_s": 1.8, "lifetime_ps": 100, "percent_of_heat": 0.7}, {"branch": 3, "at": "q = (1/11, 1/11, −1/11)", "equivalent_wavevectors": 2, "frequency_cm-1": 45, "speed_km_per_s": 4.6, "lifetime_ps": 17, "percent_of_heat": 0.7}], "heat_capacity_weighted_anharmonic_linewidth_percent_of_frequency": 3.1, "cubic_forces_at_classical_thermal_displacements_percent_of_harmonic": 18, "four_phonon_percent_of_heat_carrying_phonons_scattering": 9, "tunnelling_percent_of_conductivity": 5}, "structure": {"cell": {"a": 4.848, "b": 4.959, "c": 5.358, "alpha": 62.77, "beta": 88.93, "gamma": 61.37}, "sites": [["Cu", "1a", 0, 0, 0], ["Ir", "1f", 0.5, 0, 0.5], ["F", "2i", 0.1099, 0.1411, 0.2586], ["F", "2i", 0.2461, 0.1533, 0.7529], ["F", "2i", 0.4194, 0.4725, 0.2614]], "relaxed_in": "r²SCAN", "starting_structure": "a calculated one, made by putting other elements into a structure from the Materials Project or the Crystallography Open Database and relaxing it with the learned potential PET-OMat"}, "ground_state": {"method": "r²SCAN", "program": "dft", "energy_above_hull_meV_per_atom": 0, "magnetic_order": "ferromagnetic"}, "notes_on_the_results": {"notes": ["The direction of the lowest principal value lies 6° from the normal to a and c.", "The conductivity would be 10% higher without four-phonon scattering, and 2% lower in the relaxation-time approximation.", "Our own correction for the longest sound waves, which phono3py's mesh samples poorly, gives 8% of the conductivity.", "The grains' walls are taken to scatter every phonon. The conductivity in grains includes 0.26 W/(m K) of tunnelling, which was calculated again with the walls' scattering added to the modes' widths. The values by axis within one grain include tunnelling.", "Tunnelling isn't calculated again for the mean values without four-phonon scattering and with one isotope of each element, but is held at 0.26 W/(m K).", "By the fitted force constants, the lowest optical mode at Γ is 134 cm⁻¹, with 100% of its kinetic energy on F (51% on F2 and 27% on F3); and the lowest mode of the waves that double the cell, at q = (0, 0, 1/2), is 53 cm⁻¹, moving the atoms mostly along b, with 65% of its kinetic energy on Ir and 35% on F (15% on F3 and 12% on F1). A mode can be low because its atoms are heavy, so these shares needn't show which atom is held most loosely.", "A separate calculation of its harmonic spectrum, by frozen waves, found no imaginary mode at its own wavevectors.", "The remaining notes are on the crystal's structure and ground state.", "The crystal's relaxation began in space group R-3 with 8 atoms in the primitive cell, and didn't keep that symmetry.", "Without a U, the gap in r²SCAN of a compound with moments on an open d shell can be several times too narrow."]}, "run_times": {"this_property": ["Drawing of randomly displaced supercells: 2 s on 4 vCPUs (AMD EPYC).", "r²SCAN single point, 50 runs (spin-polarised): from 2.5 min (96 atoms, 20 k-points) to 28 min (160 atoms, 3×3×3 k-mesh) on 16 vCPUs (AMD EPYC), summing to 6.6 h.", "phono3py and FourPhonon, phonon Boltzmann transport with three-phonon scattering and randomly sampled four-phonon processes, after a fit of force constants to given forces (8 atoms, 1,331 three-phonon q-points): 9.5 min on 16 vCPUs (AMD EPYC).", "Together these used 108 vCPU-hours."]}}